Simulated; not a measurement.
{"formula": "Cu6Zn3As4S12", "space_group": "R3", "property": "surface energy and band edges", "of": {"face": "(1 1 -2 0)", "terminations": ["CuS, with CuS at 0.56 Å and S at 0.80 Å beneath it as cut", "S, with Cu at 0.12 Å and ZnS at 0.49 Å beneath it as cut"]}, "method": {"name": "r²SCAN on a slab, with HSE06 for the band edges that are marked so", "program": "dft", "known_error": "In our tests on ten faces, ionisation energies were on average 0.4 eV off in HSE06 and 0.8 in r²SCAN, and up to 1.1 and 1.7 too low (MgO), and seven faces' affinities 0.3 and 0.4 eV off on average, and up to 0.9 and 1.2; the surface energy is untested."}, "notes": ["The band edges are the crystal's own, and leave out the face's states in the gap, which either side may hold.", "The cut breaks 7.1 Cu–S (2.28 to 2.32 Å), 2.8 Zn–S (2.32 to 2.37 Å) and 1.4 As–S (2.36 Å) bonds per nm², for the two new faces together.", "The slab's two sides differ, so its energy and stress are their means, and any pair of numbers is in the order of the terminations.", "The slab is bare and stoichiometric. A learned potential (PET-OMat) chose its cut and starting positions, from which r²SCAN relaxed it, with its middle held. A reconstruction may have been missed.", "The remaining notes are on the crystal's structure and ground state.", "r²SCAN puts Cu's and Ag's filled d levels too high, so such a compound's gap is typically 0.6 to 1.1 eV too narrow, and can close."], "caution": "Some of these results are doubtful; see the notes after them.", "structure": {"cell": {"a": 13.43, "c": 9.141}, "sites": [["Cu", "9b", 0.037, 0.592, 0], ["Cu", "9b", 0.0526, 0.1674, 0.6776], ["Zn", "9b", 0.1067, 0.3584, 0.9963], ["As", "3a", 0, 0, 0.3121], ["As", "9b", 0.1629, 0.1168, 0.9969], ["S", "9b", 0.0311, 0.5977, 0.7501], ["S", "9b", 0.0453, 0.1694, 0.4274], ["S", "9b", 0.1052, 0.3551, 0.7393], ["S", "9b", 0.1921, 0.1317, 0.7541]], "relaxed_in": "r²SCAN", "starting_structure": "a calculated one from the Materials Cloud three-dimensional crystals database, as copied in the data set Massive Atomic Diversity", "slab": {"atoms": 75, "thickness_A": 20.1, "surface_cell": {"a": 8.33, "b": 9.14, "gamma": 68.5}}}, "values": {"mean_surface_energy_J_per_m2": 0.45, "ionisation_energy_eV": [5.17, 5.18], "electron_affinity_eV": [4.25, 4.26], "ionisation_energy_hse06_eV": [5.62, 5.72], "electron_affinity_hse06_eV": [3.98, 4.08], "empty_surface_states_below_conduction_bottom_eV": 0.73, "mean_tensile_surface_stress_averaged_over_directions_N_per_m": 0.3, "outer_atoms_move_out_from_slab_middle_A": [{"S": -0.03, "Cu": -0.54}, {"S": 0.13}]}, "ground_state": {"method": "r²SCAN", "program": "dft", "energy_above_hull_meV_per_atom": 32, "magnetic_order": "none"}, "notes_on_the_results": {"notes": ["The slab has a gap of at most 0.2 eV, because its faces have states of their own or charge passes between them. Moments or a larger reconstruction could widen the gap and lower the energy.", "Another cut of this face gives 0.47 J/m², as the mean of its two sides."]}, "run_times": {"this_property": ["The learned potential PET-OMat, first guess at the structure, which DFT may not use (25 atoms): 10 s on 4 vCPUs (Intel Xeon).", "The learned potential PET-OMat, screening and relaxations of candidate slabs, 5 runs: from 66 s (at most 128 atoms, 1 face) to 7.5 min (at most 128 atoms, 13 faces) on 16 vCPUs (AMD EPYC), summing to 16 min.", "r²SCAN single point, 33 runs: from 18 s (50 atoms, 4 k-points, cell with vacuum) to 9.8 min (125 atoms, 35 k-points, cell with vacuum) on 16 vCPUs (AMD EPYC), summing to 1.8 h.", "r²SCAN single point, 4 runs (25 atoms): from 52 s (36 k-points) to 64 s (45 k-points) on 4 vCPUs (AMD EPYC), summing to 3.8 min.", "r²SCAN relaxation in a fixed cell, 13 runs (cell with vacuum): from 31 s (50 atoms, 4 k-points, 6 steps) to 11 min (125 atoms, 15 k-points, 6 steps) on 16 vCPUs (AMD EPYC), summing to 39 min.", "r²SCAN single point with band energies, 4 runs (cell with vacuum): from 2.2 min (75 atoms, 9 k-points, bands at 17 k-points) to 15 min (125 atoms, 35 k-points, bands at 17 k-points) on 16 vCPUs (AMD EPYC), summing to 25 min.", "r²SCAN single point with band energies, 2 runs (25 atoms, bands at 1 k-point): 23 s (3×3×3 k-mesh) and 29 s (28 k-points) on 4 vCPUs (AMD EPYC).", "HSE06 single point with band energies (25 atoms, 28 k-points, bands at 2 k-points): 2.0 min on 16 vCPUs (AMD EPYC).", "HSE06 single point, 5 runs (cell with vacuum): from 1.9 min (50 atoms, 4 k-points) to 8.7 min (75 atoms, 6 k-points) on 16 vCPUs (AMD EPYC), summing to 22 min.", "Together these used 57 vCPU-hours.", "These runs were for 8 cuts of its faces together."]}}